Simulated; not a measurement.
{"formula": "SrCuScSe3", "space_group": "P2_1/m", "property": "Seebeck coefficient against doping and temperature", "of": {"carriers": "holes"}, "method": {"name": "Boltzmann equation at a constant relaxation time, on r²SCAN's bands with spin–orbit coupling", "program": "The DFT code and BoltzTraP2 26.3.1", "known_error": "In our tests on 18 doped crystals with gaps under 1 eV in r²SCAN, it missed 76 measured coefficients by 24 μV/K in the median, and nine in ten by under 100."}, "notes": ["BoltzTraP2 interpolated the bands from 379 k-points that symmetry leaves distinct, and misses further points near the edges by about 1 meV.", "The undoped values hang on the gap, and the coefficient above all on the assumption that electrons and holes have the same relaxation time. At 300 K they hold only for a perfect crystal, since a real one's defects can outnumber so few carriers. At 300 K the coefficient can be tens of μV/K off, since the sums count no state over 18 kT from the Fermi level.", "Each mass is that of one parabolic band with as many holes and the same conductivity or Seebeck coefficient. Those are of the holes alone, and count the undoped crystal's own among them.", "While one sign of carrier conducts, the coefficient depends on how the relaxation time changes with energy, and not on its length. The second set of values has scattering in proportion to the density of states, which in doped crystals missed measurements by more, nearly always falling short, and sometimes had the wrong sign.", "The highest power factor is sought among the dopings of 10¹⁷ to 10²¹ per cm³ that give the coefficient the carriers' own sign, and leave the Fermi level within 0.5 eV of the gap.", "Doping only moves the Fermi level in the static crystal's bands, which is crude at 10²¹ per cm³. Phonon drag and polarons are left out, and whether the crystal can be so doped or so heated isn't calculated.", "The remaining notes are on the crystal's structure and ground state.", "r²SCAN puts Cu's and Ag's filled d levels too high, so such a compound's gap is typically 0.6 to 1.1 eV too narrow, and can close."], "caution": "Some of these results are doubtful; see the notes after them.", "structure": {"cell": {"a": 8.25, "b": 3.975, "c": 8.936, "beta": 105.5}, "sites": [["Sr", "2e", 0.1986, 0.25, 0.2465], ["Cu", "2e", 0.0796, 0.25, 0.5853], ["Sc", "2e", 0.676, 0.25, 0.1618], ["Se", "2e", 0.1067, 0.25, 0.8649], ["Se", "2e", 0.5533, 0.25, 0.8432], ["Se", "2e", 0.7656, 0.25, 0.4726]], "relaxed_in": "r²SCAN", "starting_structure": "a calculated one from the Open Quantum Materials Database"}, "values": {"net_doping_per_cm3": [1e+18, 1e+19, 1e+20, 1e+21], "seebeck_coefficient_microvolt_per_K": {"300 K": [569, 372, 186, 25], "600 K": [463, 441, 247, 56], "900 K": [-69, 278, 276, 87]}, "seebeck_coefficient_with_scattering_by_density_of_states_microvolt_per_K": {"300 K": [502, 307, 140, 43], "600 K": [268, 415, 232, 56], "900 K": [-252, 103, 262, 69]}, "seebeck_coefficient_by_axis_microvolt_per_K": {"best conducting": {"300 K": [575, 378, 193, 27], "600 K": [520, 447, 252, 52], "900 K": [35, 333, 277, 77]}, "second": {"300 K": [535, 337, 145, -23], "600 K": [135, 394, 202, 132], "900 K": [-418, -91, 280, 198]}, "third": {"300 K": [521, 324, 135, -18], "600 K": [62, 356, 191, 27], "900 K": [402, 141, 192, 127]}}, "conductivity_over_relaxation_time_1e18_per_ohm_m_s": {"300 K": [0.03, 0.29, 2.8, 20], "600 K": [0.03, 0.25, 2.4, 18], "900 K": [0.23, 0.3, 2.1, 17]}, "conductivity_over_relaxation_time_by_axis_1e18_per_ohm_m_s": {"best conducting": {"300 K": [0.075, 0.75, 7.2, 57], "600 K": [0.078, 0.66, 6.5, 52], "900 K": [0.51, 0.77, 5.8, 47]}, "second": {"300 K": [0.012, 0.11, 0.97, 1.8], "600 K": [0.01, 0.068, 0.6, 2.7], "900 K": [0.17, 0.1, 0.5, 4.2]}, "third": {"300 K": [0.0019, 0.019, 0.15, 0.29], "600 K": [0.0028, 0.01, 0.09, 0.31], "900 K": [0.016, 0.028, 0.07, 0.36]}}, "undoped_seebeck_coefficient_microvolt_per_K": {"300 K": -233, "600 K": -153, "900 K": -121}, "undoped_seebeck_coefficient_with_scattering_by_density_of_states_microvolt_per_K": {"300 K": -585, "600 K": -389, "900 K": -283}, "undoped_seebeck_coefficient_by_axis_microvolt_per_K": {"best conducting": {"300 K": -15, "600 K": -13, "900 K": -21}, "second": {"300 K": -899, "600 K": -570, "900 K": -425}, "third": {"300 K": 712, "600 K": 461, "900 K": 397}}, "undoped_conductivity_over_relaxation_time_1e18_per_ohm_m_s": {"300 K": 1.9e-05, "600 K": 0.021, "900 K": 0.24}, "undoped_conductivity_over_relaxation_time_by_axis_1e18_per_ohm_m_s": {"best conducting": {"300 K": 4e-05, "600 K": 0.044, "900 K": 0.52}, "second": {"300 K": 1.6e-05, "600 K": 0.017, "900 K": 0.19}, "third": {"300 K": 2e-06, "600 K": 0.0014, "900 K": 0.015}}, "undoped_carriers_of_each_sign_per_cm3": {"300 K": 260000000000000.0, "600 K": 3e+17, "900 K": 3.9e+18}, "fermi_level_below_the_valence_band_top_eV": {"300 K": [-0.11, -0.04, 0.03, 0.19], "600 K": [-0.27, -0.15, -0.02, 0.19], "900 K": [-0.33, -0.26, -0.08, 0.18]}, "conductivity_mass_in_electron_masses": {"300 K": [0.95, 0.96, 1.0, 1.4], "600 K": [1.1, 1.1, 1.2, 1.5], "900 K": [1.3, 1.3, 1.3, 1.6]}, "seebeck_mass_in_electron_masses": {"300 K": [1.8, 1.8, 1.8, 0.83], "600 K": [1.6, 1.6, 1.5, 0.95], "900 K": [1.4, 1.4, 1.3, 1.0]}, "highest_power_factor_over_relaxation_time_1e10_W_per_m_K2_s": {"300 K": 9.9, "600 K": 16, "900 K": 21}, "doping_at_that_power_factor_per_cm3": {"300 K": 1e+20, "600 K": 2e+20, "900 K": 3e+20}, "seebeck_coefficient_at_that_power_factor_microvolt_per_K": {"300 K": 158, "600 K": 179, "900 K": 183}, "gap_of_these_bands_eV": 0.62}, "ground_state": {"method": "r²SCAN", "program": "dft", "energy_above_hull_meV_per_atom": 6, "magnetic_order": "none"}, "notes_on_the_results": {"notes": ["The undoped crystal's own electrons and holes change the coefficient by 10 μV/K or more up to 10¹⁸ per cm³ at 600 K and up to 10¹⁹ at 900 K, and the second set's often at heavier doping and lower temperature too. Those values, of which some even have their sign reversed, hang on the gap, and on giving electrons and holes the same relaxation time. r²SCAN usually makes a gap too narrow. HSE06 gives these bands a gap of 1.27 eV.", "The bands have a gap of 0.62 eV, against a gap of 0.63 eV without spin–orbit coupling.", "Within 0.3 eV of their top, the valence bands have maxima at Γ (one valley).", "The values without an axis are for grains of all orientations side by side. In so low a symmetry the axes are the conductivity's principal ones, which are found anew at each doping and temperature. It can conduct under 5% as well along the second and along the third as it does at best, so the coefficient there is of little use, and a few carriers of the other sign can set it.", "The remaining notes are on the crystal's structure and ground state.", "The crystal lies 6 meV per atom above another structure of this formula, one from OQMD in space group Cmcm."]}, "run_times": {"this_property": ["r²SCAN+SOC single point with band energies, 4 runs (12 atoms, 72 k-points): from 44 s (bands at 114 k-points) to 2.6 min (bands at 123 k-points) on 16 vCPUs, summing to 6.2 min.", "BoltzTraP2, band interpolation and Boltzmann transport (12 atoms, 10 bands, 379 irreducible k-points): 5 s on 4 vCPUs (Intel Xeon).", "BoltzTraP2, band interpolation and search for valleys (12 atoms, 10 bands, 379 irreducible k-points): 3 s on 4 vCPUs (Intel Xeon).", "Together these used 1.7 vCPU-hours."]}}